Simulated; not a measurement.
{"formula": "Co3Sn2S2", "space_group": "R-3m", "property": "relaxed structure and ground state", "method": {"name": "BLYP", "program": "dft", "in_general": "The crystal is relaxed with density functional theory in a plane-wave PAW code, using BLYP, a GGA functional, with spin. DFT starts from a learned potential's guess (PET-MAD or PET-OMat) where that lies near the starting structure, and from the starting structure too where the guess goes far. A few collinear magnetic orders are tried wherever a moment survives, and the relaxation keeps the starting symmetry unless such an order lowers it. All this is at 0 K, for perfectly ordered crystals, without zero-point energy, spin–orbit coupling, a Hubbard U or long-range dispersion forces.", "caveats": ["The ground state's runs didn't search the filling of the open d or f shell, so a state of lower energy, perhaps with a gap, may have been missed."]}, "caution": "Some of these results are doubtful; see the notes after them.", "structure": {"cell": {"a": 5.559, "c": 13.415}, "sites": [["Co", "9d", 0.5, 0, 0.5], ["Sn", "3a", 0, 0, 0], ["Sn", "3b", 0, 0, 0.5], ["S", "6c", 0, 0, 0.2775]], "relaxed_in": "BLYP", "starting_structure": "a measured one from the Crystallography Open Database", "before_relaxation": {"space_group": "R-3m", "cell": {"a": 5.357, "c": 13.127}, "sites": [["Co", "9d", 0.5, 0, 0.5], ["Sn", "3a", 0, 0, 0], ["Sn", "3b", 0, 0, 0.5], ["S", "6c", 0, 0, 0.283]]}}, "values": {"volume_Å3_per_atom": 17.1, "density_g_per_cm3": 6.64, "formation_energy_eV_per_atom": -0.209, "band_gap_eV": 0.0, "magnetic_order": "ferromagnetic", "net_spin_moment_μB_per_formula_unit": 1.0, "largest_atomic_spin_moment_μB": 0.37}, "measured": ["Measured at an unlisted temperature: a = 5.357 Å and c = 13.127 Å (Solid State Sciences 11, 513, 2009; COD 1528948). The relaxed volume is 10.1% larger. In the measured cell, the relaxed fractional coordinates put every atom within 0.08 Å of its measured place."], "notes_on_the_results": {"notes": ["Relaxed Co₃Sn₂S₂: space group R-3m, 7 atoms in the primitive cell, 17.10 Å³ per atom, 6.64 g/cm³", "Neighbours: Co has 2 S at 2.19 Å (180° apart), 4 Sn (2 at 2.75 and 2 at 2.78 Å) and 4 Co at 2.78 Å. Sn1 has 6 Co at 2.75 Å and 6 S at 3.30 Å [2 more S at 3.72 Å]. Sn2 has 6 Co at 2.78 Å and 2 S at 2.99 Å [6 more S at 3.54 Å]. S has 3 Co at 2.19 Å and 4 Sn (1 at 2.99 and 3 at 3.30 Å). The shortest Sn–Sn distance is 3.91 Å.", "Formation energy: −0.209 eV per atom, from ferromagnetic hcp Co (space group P6_3/mmc), grey Sn (space group Fd-3m) and orthorhombic S₈ (space group Fddd).", "Magnetism: ferromagnetic, with a net moment of 1.00 μB per formula unit (μ₀M = 0.097 T). The moments within atomic spheres, whose radii are about 0.4 of each atom's shortest bond and so grow with it, are Co 0.37 μB. DFT often gives a metal weak moments that the real one lacks, so these may not be real.", "This is the lowest state found from eight collinear starts. On the structure relaxed from parallel spins, rougher runs with fewer k-points give the states these energies in meV per Co, by the share of Co–Co pairs that are opposed: parallel, 0; all at 4.75 Å and none at 4.81 Å, +11.0; none at 4.75 Å and all at 4.81 Å (0.4 μB on only 2/3 of the Co), +17.8; half at 4.75 Å and all at 4.81 Å (0.4 μB on only 2/3 of the Co), +18.3. With each relaxed and with the full k-points, the best other state lies 10.3 meV per Co higher. The list leaves out the state without moments, which lies at +24.", "Band gap (BLYP): none, so it is a metal. The density of states at the Fermi level, averaged over about 0.1 eV, is 0.39 per eV per atom. Its spin polarisation is 98%, in favour of the majority spin. It is a half-metal: the minority spin has a gap of 0.31 eV, with the Fermi level 0.15 eV above the gap's lower edge."]}, "run_times": {"this_calculation": ["BLYP single point, 8 runs: from 12 s (7 atoms, 108 k-points, spin-polarised) to 40 s (7 atoms, 9×9×9 k-mesh, spin-polarised) on 4 vCPUs (Intel Xeon), summing to 2.8 min.", "BLYP single point, 5 runs (spin-polarised): from 9 s (14 atoms, 200 k-points, light settings) to 34 s (14 atoms, 160 k-points, light settings) on 16 vCPUs, summing to 1.9 min.", "BLYP relaxation (7 atoms, 7×7×7 k-mesh, spin-polarised, 6 steps): 34 s on 4 vCPUs (Intel Xeon).", "BLYP relaxation, 2 runs (14 atoms, 196 k-points, spin-polarised, 5 steps): 15 to 27 s each on 16 vCPUs (Intel Xeon).", "BLYP single point (7 atoms, 7×7×7 k-mesh, spin-polarised, light settings): 52 s on 4 vCPUs (Intel Xeon).", "BLYP single point (14 atoms, 200 k-points, spin-polarised, light settings): 20 s on 16 vCPUs (Intel Xeon).", "BLYP single point with band energies (7 atoms, 784 k-points, bands at 189 k-points, spin-polarised): 7 s on 16 vCPUs (AMD EPYC).", "BLYP single point with band energies, 2 runs (7 atoms, 784 k-points, spin-polarised): 20 s (bands at 26 k-points) and 32 s (bands at 41 k-points) on 4 vCPUs (Intel Xeon).", "Together these used 69 vCPU-minutes."]}}